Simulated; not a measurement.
{"formula": "SrLu2O4", "space_group": "Fd-3m", "property": "dielectric response", "method": {"name": "r²SCAN perturbation theory, at 0 K", "program": "dft", "known_error": "In our tests against measurements, in r²SCAN, electronic permittivities of main-group and closed-shell compounds were typically 4% too high (65 crystals), and static ones under 20 were 4% off (85, mostly measured at room temperature)."}, "notes": ["The indices and the reflectance, at normal incidence, hold well below the gap and above the vibrations, and the polarisability is by Clausius and Mossotti's relation.", "Tensors have x along a and y in the plane of a and b, and a Born tensor is that of the atom at its site's listed position, with a row for each direction of the field.", "The listed frequencies are harmonic, at Γ and transverse, with each degenerate set given once. Stability away from Γ wasn't calculated.", "The remaining notes are on the crystal's structure and ground state.", "The gap in r²SCAN is typically 20 to 30% too narrow, by our tests."], "caution": "The crystal's structure or ground state is in some doubt; see the notes after the results.", "values": {"static_permittivity": 13.6, "electronic_permittivity": 3.6, "ionic_permittivity": 10.0, "refractive_index": 1.9, "principal_refractive_indices": [1.898, 1.898, 1.898], "birefringence": 0.0, "reflectance_below_the_gap": 0.096, "electronic_polarisability_Å3_per_formula_unit": 12.3, "static_permittivity_tensor": [[13.6, 0, 0], [0, 13.6, 0], [0, 0, 13.6]], "electronic_permittivity_tensor": [[3.6, 0, 0], [0, 3.6, 0], [0, 0, 3.6]], "born_charges_e": [{"site": "Sr", "mean": 2.49}, {"site": "Lu", "mean": 3.54, "tensor": [[3.54, 0.66, 0.66], [0.66, 3.54, 0.66], [0.66, 0.66, 3.54]]}, {"site": "O", "mean": -2.39, "tensor": [[-2.39, 0.04, 0.04], [0.04, -2.39, 0.04], [0.04, 0.04, -2.39]]}], "infrared_active_frequencies_cm-1": [118, 198, 270, 431], "permittivity_that_each_adds": [0.0, 2.38, 6.83, 0.79], "other_optical_frequencies_cm-1": [81, 133, 147, 234, 280, 335, 371, 403, 427, 523, 533, 592], "highest_polar_longitudinal_frequency_cm-1": 557}, "structure": {"origin_choice": 2, "cell": {"a": 9.608}, "sites": [["Sr", "8a", 0.125, 0.125, 0.125], ["Lu", "16d", 0.5, 0.5, 0.5], ["O", "32e", 0.2677, 0.2677, 0.2677]], "relaxed_in": "r²SCAN", "starting_structure": "a calculated one from the Alexandria database"}, "ground_state": {"method": "r²SCAN", "program": "dft", "energy_above_hull_meV_per_atom": 39, "magnetic_order": "none"}, "notes_on_the_results": {"notes": ["Of the 10.0 that the ions add to the mean permittivity, 6.83 comes from the vibration at 270 cm⁻¹ (kinetic energy 82% O and 17% Lu) and 2.38 from that at 198 cm⁻¹ (59% Lu and 33% Sr). The polar vibrations' mean frequency, weighted by what each adds and taken over inverse squares, is 251 cm⁻¹.", "The lowest optical vibration's kinetic energy is 96% Lu, and the highest one's 100% O.", "The structure's symmetry forbids piezoelectricity.", "The remaining notes are on the crystal's structure and ground state.", "The crystal lies 39 meV per atom above another structure of this formula, one from the Materials Project in space group Pnma."]}, "run_times": {"this_property": ["r²SCAN DFPT Γ-point phonons, permittivity and Born charges with their ground state (14 atoms, 4×4×4 k-mesh, further k-points of its own for the field's response): 27 s on 16 vCPUs (AMD EPYC)."]}}